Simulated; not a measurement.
{"formula": "SrSnSe2", "space_group": "P4/mmm", "property": "Mössbauer parameters", "of": {"nucleus": "119Sn"}, "method": {"name": "r²SCAN+rVV10", "program": "dft", "known_error": "In our tests its isomer shifts missed 27 measured ones by 0.12 mm/s on average, and its splittings were typically a quarter off, and too large for tin(II)."}, "notes": ["The parameters are for atoms at rest. Velocities are for the γ ray of 23.87 keV. The splitting has the sign of eQVzz, for the excited level's tabulated quadrupole moment Q of −132 mb (Stone, IAEA, INDC(NDS)-0833, 2021).", "The isomer shift is against CaSnO₃ or SnO₂, from the density at the nucleus by a straight line that is fitted to the measured shifts of 27 sites. How well it ranks similar crystals hasn't been tested.", "Spin–orbit coupling is left out, which can move the gradients at and beside Sn. In our tests it moved some heavy elements' by next to nothing, and Bi's in Bi₂Se₃ by over half.", "The remaining notes are on the crystal's structure and ground state.", "With spin–orbit coupling a gap in r²SCAN+rVV10 is usually too narrow, so it needn't be nearer the real one than the gap without."], "caution": "The crystal's structure or ground state is in some doubt; see the notes after the results.", "structure": {"cell": {"a": 4.33, "c": 6.123}, "sites": [["Sr", "1a", 0, 0, 0], ["Sn", "1d", 0.5, 0.5, 0.5], ["Se", "1b", 0, 0, 0.5], ["Se", "1c", 0.5, 0.5, 0]], "relaxed_in": "r²SCAN+rVV10", "starting_structure": "a calculated one, made by putting other elements into a structure from the Materials Project or the Crystallography Open Database and relaxing it with the learned potential PET-OMat"}, "values": {"sites": {"Sn": {"isomer_shift_mm_per_s": 3.74, "quadrupole_splitting_mm_per_s": 0.01, "Vzz_1e21_V_per_m2": -0.14, "asymmetry": 0, "Vzz_axis": "along c (towards a neighbouring Se)"}}}, "ground_state": {"method": "r²SCAN+rVV10", "program": "dft", "energy_above_hull_meV_per_atom": 29, "magnetic_order": "none"}, "notes_on_the_results": {"notes": ["By Löwdin's projections, Sn's valence shell holds 1.87 s and 1.67 p electrons, of which the p orbital along the axis of Vzz holds 0.56 electrons, and the two across it 0.56 each on average. These counts move charge from anions to cations, so they compare only between sites with like neighbours, and to about 0.03 electron. In our tests an imbalance of under 0.2 electron followed the gradient poorly. In a few test crystals an s electron was worth about +3.6 mm/s of shift, and a p electron −0.4.", "The remaining notes are on the crystal's structure and ground state.", "Another structure of this formula, one from Alexandria in space group Cm, lies 11 meV per atom below the crystal.", "In r²SCAN+rVV10, a gap as narrow as this crystal's is often half the real one, or less."]}, "run_times": {"this_property": ["r²SCAN+rVV10 single point with electric field gradients (4 atoms, 360 k-points): 6 s on 4 vCPUs (AMD EPYC).", "r²SCAN+rVV10 single point (4 atoms, 360 k-points): 8 s on 4 vCPUs (AMD EPYC).", "Together these used 56 vCPU-seconds."]}}